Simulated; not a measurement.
{"formula": "Mg2Sn2As3P", "space_group": "C2", "property": "point defect", "of": {"defect": "Sb on Sn's site"}, "method": {"name": "HSE06 supercell at one k-point, with the atoms held where r²SCAN+rVV10 left them after a search in PBEsol, and corrected for its size", "program": "VASP 6.6.1, with our DFT code for the band gap and the permittivities, and pydefect 0.10.1 for the correction", "known_error": "Twenty donors' levels were 0.13 eV from measured ones on average, but the eight deeper than 0.1 eV were 0.3 off and the worst 1.2."}, "notes": ["Charges from +1 to −1 were calculated, in a supercell of 48 atoms whose images lie 11.2 Å apart. There, at one mean-value k-point, away from Γ, VASP relaxed nine defect structures with PBEsol, and then, with r²SCAN+rVV10, the best at each charge that the defect held. A relaxation stops, often at its first step in the second functional, once it is predicted to gain under 4 meV more in the first or 8 meV in the second, and that gain is counted. One that runs out of steps may have up to 50 meV left. The size correction (after Kumagai and Oba) uses a static permittivity of 11.3 to 12.2 by axis.", "Only the nearest neighbours are listed, so longer bonds may be left out.", "The remaining notes are on the crystal's structure and ground state.", "The gap in r²SCAN+rVV10 is typically 20 to 30% too narrow, by our tests."], "structure": {"cell": {"a": 13.186, "b": 6.044, "c": 6.004, "beta": 116.86}, "sites": [["Mg", "4c", 0.121, 0, 0.8629], ["Sn", "4c", 0.1242, 0.5105, 0.3777], ["As", "2a", 0, 0.2578, 0], ["As", "4c", 0.2502, 0.2579, 0.7533], ["P", "2b", 0, 0.7493, 0.5]], "relaxed_in": "r²SCAN+rVV10", "starting_structure": "a calculated one from the Open Quantum Materials Database"}, "values": {"host_band_gap_eV": 1.49, "stable_charges": [1, 0], "transition_levels": [{"charges": "+1/0", "above_valence_band_eV": 1.36, "below_conduction_band_eV": 0.13}]}, "ground_state": {"method": "r²SCAN+rVV10", "program": "our DFT code", "energy_above_hull_meV_per_atom": 2, "magnetic_order": "none"}, "notes_on_the_results": {"notes": ["VASP then ran HSE06 on three of the defect's structures and on the perfect cell, with the atoms held. Those are the states that were stable in r²SCAN or might become so, and the hybrid hasn't tested any other charge. The valence-band top is the perfect cell's highest level, moved by r²SCAN's step from its k-point to the true top, and the gap of 1.5 eV is HSE06's by our DFT code. These values leave out spin–orbit coupling, which narrows the ground state's gap by 0.05 eV.", "As the Fermi level rises through the gap, the defect's charge goes from +1 to 0. (+1/0) lies 1.36 eV above the valence-band top and 0.13 eV below the conduction-band bottom. No negative state was found to be stable in the gap (though the crossing (0/−1) lies only 0.21 eV inside the conduction band).", "Counting from the valence-band top, the study from r²SCAN+rVV10's energies, in the same gap, has (+1/0) at 1.21 eV.", "At a charge of +1, it has 1 P at 2.51 Å and 3 As at 2.61 Å, where Sn had 1 P at 2.53 Å and 3 As at 2.61 Å. At a charge of 0, with one unpaired electron and 81% of the atoms' spin on three As, one P and one Sb, it has 1 P at 2.60 Å and 3 As at 2.69 Å, where Sn had 1 P at 2.53 Å and 3 As at 2.61 Å."]}, "run_times": {"this_property": ["Our DFT code, r²SCAN single point, 2 runs (8 atoms): 10 s (50 k-points) and 17 s (200 k-points) on 4 vCPUs (AMD EPYC).", "Our DFT code, r²SCAN single point with band energies, 3 runs (8 atoms): from 8 s (50 k-points, bands at 5 k-points) to 20 s (50 k-points, bands at 106 k-points) on 4 vCPUs (AMD EPYC), summing to 47 s.", "Our DFT code, HSE06 single point with band energies (8 atoms, 75 k-points, bands at 3 k-points): 2.0 min on 16 vCPUs (AMD EPYC).", "Our DFT code, r²SCAN DFPT Γ-point phonons, permittivity and Born charges with their ground state (8 atoms, 120 k-points, 8×8×8 k-mesh for the density and further k-points of its own for the field's response): 2.8 min on 16 vCPUs (AMD EPYC).", "pydefect, finite-size charge corrections, 17 runs: 2 to 4 s each on 4 vCPUs (AMD EPYC), summing to 52 s.", "Its runs, timed or not, include those on the perfect crystal, and the semilocal search for the defect's structures."]}}